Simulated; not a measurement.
{"title": "A matched pair for the selective deposition of HfO₂: Hf(NMe₂)₄, with EtI as the inhibitor, on W(110) and on HfO₂", "precursor": "Hf(NMe₂)₄ [tetrakis(dimethylamido)hafnium]", "inhibitor": "EtI [iodoethane]", "co-reactant": "H₂O [water]", "series": ["Selective deposition: Hf(NMe₂)₄ [tetrakis(dimethylamido)hafnium], after each inhibitor, on two surfaces. The first is bare W(110), and the second is amorphous HfO₂ with 6.7 OH per nm²"], "method": "Plane-wave PAW DFT, on periodic slabs. Learned potentials quenched any glass and proposed the poses and paths, and r²SCAN+rVV10 refined the lowest, so it gives the structures, bond lengths and charges. The other functionals' energies are single points on those structures, with hybrids only where the slab has a gap. A lower pose or path may exist, and only a few sorts of first reaction were searched. On a layer those were up to three sorts at what is left of the surface, and one attack on the inhibitor.", "known_errors": "Such calculations failed our test of whether they predict a measured selectivity. A kinetic rule, which we fixed beforehand, turned their energies into a call of growth on one surface, on the other, or with no selectivity. It was right for 22 of 50 published cases (44%), where always saying “no selectivity” is right for 25. Of the 25 selective cases it got 6 and had 3 backwards, and it called 9 of the other 25 selective. Where all the functionals agreed it was right for 19 of 38. On 24 further cases it got 11, as does that same guess. This tests the slabs, the energies and that rule together, and says nothing of any one energy's accuracy. The simpler comparisons of rates that are given here weren't tested themselves, and neither they nor the methods' agreement should be read as a forecast of whether or where a film grows. Each surface is one small, ideal patch, which is taken to stay as it is. A rate is that of the most reactive site that was found, however scarce, so a face with few such sites can seem as reactive as one with many. Steps, grain boundaries, dirt, later reactions, the precursor's decomposition in the gas and the growth of nuclei are left out, so a ratio of first steps' rates isn't a film's selectivity. This method's transition states missed our check against measurements: r²SCAN+rVV10 put 18 of 19, mostly of small molecules on silicon and metals, lower against the gas than experiments do, and was off by 0.38 eV on average (76% of their mean size, or 3.7 decades in a rate at 250 °C), and rev-vdW-DF2 by 0.30 eV (59%). A second check judged r²SCAN+rVV10's mean errors by pass marks that we fixed beforehand. Its measurements are mostly of small molecules, and its desorptions mostly of weakly bound ones, near 200 K. The 55 free-energy barriers to desorption from metals were 22% off, mostly too high, which passes, but is no better than guessing one value for all (rev-vdW-DF2 was 30% off, mostly too low, and misses). Without Au and Ag r²SCAN+rVV10's error is 32%, which would miss. The 31 on bare oxides and graphite were 18% off, which passes (rev-vdW-DF2 was 29% off, and misses). The 20 prefactors of desorption were 1.5 decades off, mostly too high, which only just passes, but is no better than guessing one value for all. The 16 free-energy barriers to a first reaction on metals were 26% off, mostly too low, which misses (rev-vdW-DF2 was 26% off, mostly too low, and misses). The 14 free-energy barriers to a layer's decomposition on metals were 51% off, mostly too high, which misses, and is no better than guessing one value for all (rev-vdW-DF2 was 50% off, and misses). The worst was four times too high, in a perfect layer that left its fragments no free site, and 3 more layers gave no value. The 10 chances that a precursor reacts at a collision were 4.2 decades off, too high in 8, which misses, and is no better than guessing one value for all (rev-vdW-DF2 was 4.0 decades off, too high in 8, and misses). About half of those references are our estimates from the dose that saturates a face, whereas the calculation is for its best site. The 12 chances that H₂ or CH₄ reacts at a collision with a metal were 1.6 decades off, too high in 12, which passes (rev-vdW-DF2 was 1.0 decades off, too high in 10, and passes). The 43 full layers' densities were 27% off, which misses. On metals the outcome was right for 42 of 43 molecules that react on heating, and 18 of 27 that leave whole, which misses. Another 5 of its slowest cases hadn't ended. No rate was checked for a precursor of Mo, Ru or Hf, on a native oxide, or for any precursor on a layer.", "definitions": "Energies are electronic ones, in eV, with no zero-point term. A binding energy, a top and a reaction energy count from the surface and the molecule apart, and are negative where they lie lower. A reaction's top is its highest saddle, or what stands in for one, and its products may lie higher still. Its barrier is that top above the whole molecule's bound state, as it's given. No barrier was searched between that state and the gas or a path's start, so the desorption barrier is taken as the binding's size. A reaction's values are those of the site where its path was followed, and its product may lie lower at another. A table of the fastest reaction's rates takes each method's own fastest at each temperature. But on a layer each reaction's way in from the gas was followed too, and gives the top where it's the harder step. A layer's loss counts from the intact layer, with any co-reactant apart. It's that of one of the better-held molecules, so a weaker one may go sooner, and the last ones later. A method that has no value for it is given r²SCAN+rVV10's in the fates. Those and the uptakes are a freshly dosed layer's, before any co-reactant. A star marks what is bound to the surface, and ·H a molecule or ligand that has taken up a hydrogen.", "rates": {"about": "Rates are by transition-state theory, from each named method's energies on r²SCAN+rVV10's structures, with a value for each temperature. The spread is the range of the methods' logarithms. rev-vdW-DF2 and optB88-vdW are close kin, so their agreement shows little. Gases are ideal, with their translation, rigid rotation, symmetry number and spin. Calculated vibrations are r²SCAN+rVV10's harmonic ones, of the whole molecule and of the surface's light atoms that it engages. A small imaginary one counts as real, and any under 50 cm⁻¹ is raised to that. Estimated vibrations come from a rule of ours, which turns a gas's rigid motions into soft vibrations and is fitted to calculated ones, so their prefactors are only typical ones. On 919 calculated states, most of them outside that fit, it misses the free energy's thermal part by 12% on average (about 13-fold in a rate at 280 °C), and by far more with bulky ligands, so it's shifted to match a like calculated state where there is one. For a bulky precursor that is bonded or reacting on an insulator's layer, that shift instead comes from fits of ours to how tightly its structure is held, made on about 4,000 calculated states. With each face left out in turn, they miss those states' thermal part by 5% on average (about threefold in a rate at 250 °C). They're less sure in the most crowded states, and at a top that is no saddle. On a conductor's layer the same fits are used, and are less sure, since they were made on insulators. They're corrected there by half of their mean miss on the clean face, for that precursor or else for others. Every site is taken to cover 0.2 nm², to match the calculated one, to ignore its neighbours and to trap each molecule that strikes it while it's empty. Desorption follows from that by detailed balance. “At once” marks a constant over kT/h, about 10¹³ s⁻¹, where this theory fails and no spread is given. A reaction's rate is how fast an unreacted site is converted for good, if that were its only reaction. A product can fall back until its by-product leaves, or until a further step uses it up, which is assumed to take a second. Only the time that a site spends unreacted is counted, so a rate can exceed that step's. A reaction with no barrier, whose product lies below the bound molecule, is taken straight from the gas, with no wait as that molecule, so its rate is an upper limit. A layer's group that leaves as a molecule counts as lost only once it's in the gas. An H atom that splits off an arriving molecule on a metal is assumed not to return. The rate includes the wait for a molecule, so it can't exceed the collisions, and methods that all reach that limit may still differ on the barrier. Tunnelling, other conformers and a weakly bound molecule's free gliding are left out, so the spread isn't the whole error. These are single steps on an ideal face, and not rates of growth.", "celsius": [150, 250, 350], "pressures_Pa": {"precursor": 10, "inhibitor": 100, "co-reactant": 100}}, "surfaces": {"W(110)": {"is": "bare W(110)", "work_function_eV": {"r²SCAN+rVV10": 4.99}}, "HfO₂": {"is": "amorphous HfO₂ with 6.7 OH per nm²", "note": "This is one patch of 1.2 nm² of one glass, whose sites differ from each other and from other patches'.", "slab's_band_edges_from_the_vacuum_eV": {"r²SCAN+rVV10": {"highest_filled": -5.69, "lowest_empty": -1.4}, "HSE06-D3(BJ)": {"highest_filled": -6.39, "lowest_empty": -1.07}}}}, "precursor_on_the_clean_surfaces": {"W(110)": {"cell": "1.13 nm², 64 atoms before the gas, 3×3 k-points and 510 eV", "whole_molecule": {"held_by": "3 bonds between its Hf and the face's W and 3 bonds between its N and the face's W", "shortest_distances_Å": {"its Hf to the face's W": 2.97, "its N to the face's W": 2.3}, "its_most_stretched_bond": "Hf–N, by 7%", "bader_charge_of_the_bound_molecule_e": -0.37, "binding_energy_eV": {"r²SCAN+rVV10": -4.02, "rev-vdW-DF2": -3.41, "optB88-vdW": -3.36, "spread": "0.66 eV (16%)"}, "vibrations": "calculated", "desorption": {"log10_rate_constant_per_second": {"r²SCAN+rVV10": [-23.7, -14.6, -8.5], "rev-vdW-DF2": [-16.6, -8.8, -3.6], "optB88-vdW": [-15.9, -8.3, -3.2], "spread": [7.8, 6.3, 5.3]}}}, "fastest_reaction_by_r²SCAN+rVV10_at_250_C": {"equation": "Hf(NMe₂)₄ → C₈H₂₃HfN₄* + H*, by C–H scission", "sort": "scission of one of its C–H bonds", "lengths_at_its_top_Å": {"C–H, parting": 1.48}, "bader_charge_of_the_gas's_atoms_at_its_end_e": -1.24, "barrier_eV": {"r²SCAN+rVV10": 0.4, "rev-vdW-DF2": 0.37, "optB88-vdW": 0.44, "spread": "0.07 eV (18%)"}, "reaction_energy_eV": {"r²SCAN+rVV10": -4.89, "rev-vdW-DF2": -4.13, "optB88-vdW": -3.96, "spread": "0.93 eV (19%)"}, "vibrations": "calculated"}, "log10_rate_of_the_fastest_reaction_per_site_per_second": {"r²SCAN+rVV10": [4.1, 4.1, 4.0], "rev-vdW-DF2": [4.1, 4.1, 4.0], "optB88-vdW": [4.1, 4.1, 4.0], "spread": [0.0, 0.0, 0.0]}, "other_reactions": [{"equation": "Hf(NMe₂)₄ → Hf(NMe₂)₃* + NMe₂*", "doubts": ["Some of these results are doubtful; see the notes after them."], "r²SCAN+rVV10": {"reaction_energy_eV": -4.24}, "notes_on_the_results": {"doubts": ["At 250 °C its product mostly falls back.", "One of its bonds parts where no saddle was located, so its saddle is that of another stage."]}}]}, "HfO₂": {"cell": "1.19 nm², 105 atoms before the gas, 1×1 k-points and 540 eV", "doubts": ["Some of these results are doubtful; see the notes after them."], "whole_molecule": {"held_by": "1 bond between its Hf and the face's O, 1 bond between its N and the face's Hf and 1 hydrogen bond between its N and the face's H", "shortest_distances_Å": {"its Hf to the face's O": 2.13, "its N to the face's Hf": 2.33, "its N to the face's H": 1.88}, "its_most_stretched_bond": "Hf–N, by 11%", "bader_charge_of_the_bound_molecule_e": 0.07, "binding_energy_eV": {"r²SCAN+rVV10": -2.19, "rev-vdW-DF2": -1.83, "optB88-vdW": -2.14, "HSE06-D3(BJ)": -2.18, "ωB97M-V": -2.24, "spread": "0.41 eV (19%)"}, "vibrations": "calculated", "desorption": {"log10_rate_constant_per_second": {"r²SCAN+rVV10": [-2.5, 2.2, 5.5], "rev-vdW-DF2": [1.7, 5.7, 8.3], "optB88-vdW": [-1.9, 2.7, 5.9], "HSE06-D3(BJ)": [-2.4, 2.3, 5.5], "ωB97M-V": [-3.2, 1.7, 5.0], "spread": [4.9, 4.0, 3.3]}}}, "fastest_reaction_by_r²SCAN+rVV10_at_250_C": {"equation": "O–H* + Hf(NMe₂)₄ → O–Hf(NMe₂)₃* + HNMe₂", "doubts": ["Some of these results are doubtful; see the notes after them."], "sort": "exchange of its NMe₂ with the face's O–H", "lengths_at_its_top_Å": {"O–H, parting": 1.1, "H–N, forming": 1.5, "Hf–O, forming": 2.56}, "barrier_eV": {"r²SCAN+rVV10": 0.13, "rev-vdW-DF2": 0.16, "optB88-vdW": 0.12, "HSE06-D3(BJ)": 0.13, "ωB97M-V": 0.11, "spread": "0.05 eV (38%)"}, "desorption_barrier_of_the_by_product_eV": {"r²SCAN+rVV10": 1.08, "rev-vdW-DF2": 0.94, "optB88-vdW": 1.08, "HSE06-D3(BJ)": 0.92, "ωB97M-V": 1.17, "spread": "0.25 eV (23%)"}, "vibrations": "calculated and estimated", "notes_on_the_results": {"doubts": ["Another proposed path, which might be lower, came to nothing in DFT."]}}, "log10_rate_of_the_fastest_reaction_per_site_per_second": {"r²SCAN+rVV10": [4.1, 4.1, 4.0], "rev-vdW-DF2": [4.1, 4.1, 3.9], "optB88-vdW": [4.1, 4.1, 4.0], "HSE06-D3(BJ)": [4.1, 4.1, 4.0], "ωB97M-V": [4.1, 4.1, 4.0], "spread": [0.0, 0.0, 0.1]}, "other_reactions": [{"equation": "Hf(NMe₂)₄ → HfC₈H₂₄N₄(H)*, with what it took from the face in brackets", "no_result": "DFT followed it, but its top, its product or its rate was unsound, so its values are left out. As calculated it wasn't clearly faster than those that are given, though it might be."}, {"equation": "Hf(NMe₂)₄ → Hf(NMe₂)₃* + NMe₂*", "no_result": "DFT followed it, but its top, its product or its rate was unsound, so its values are left out. As calculated it wasn't clearly faster than those that are given, though it might be."}], "notes_on_the_results": {"doubts": ["The face has rearranged under the bound molecule, in that 1 of its Hf–O bonds parted. The binding includes that, and no barrier to it was searched for."]}}}, "inhibitor_on_the_clean_surfaces": {"W(110)": {"cell": "1.13 nm², 64 atoms before the gas, 3×3 k-points and 510 eV", "whole_molecule": {"held_by": "2 bonds between its I and the face's W", "shortest_distances_Å": {"its I to the face's W": 2.81}, "its_most_stretched_bond": "C–I, by 4%", "bader_charge_of_the_bound_molecule_e": -0.06, "binding_energy_eV": {"r²SCAN+rVV10": -1.55, "rev-vdW-DF2": -1.33, "optB88-vdW": -1.3, "spread": "0.25 eV (16%)"}, "vibrations": "calculated", "desorption": {"log10_prefactor_per_second_at_250_C": 16.3, "log10_rate_constant_per_second": {"r²SCAN+rVV10": [-1.2, 2.2, 4.4], "rev-vdW-DF2": [1.4, 4.3, 6.2], "optB88-vdW": [1.8, 4.6, 6.5], "spread": [3.0, 2.4, 2.1]}}}, "fastest_reaction_by_r²SCAN+rVV10_at_250_C": {"equation": "EtI → C₂H₅* + I*", "sort": "a reaction in which its C–I bond parts", "lengths_at_its_top_Å": {"C–I, parting": 2.63}, "bader_charge_of_the_gas's_atoms_at_its_end_e": -1.0, "barrier_eV": {"r²SCAN+rVV10": 0.19, "rev-vdW-DF2": 0.2, "optB88-vdW": 0.18, "spread": "0.02 eV (11%)"}, "top_eV": {"r²SCAN+rVV10": -1.36, "rev-vdW-DF2": -1.13, "optB88-vdW": -1.11, "spread": "0.25 eV (18%)"}, "reaction_energy_eV": {"r²SCAN+rVV10": -3.79, "rev-vdW-DF2": -3.28, "optB88-vdW": -3.1, "spread": "0.69 eV (18%)"}, "vibrations": "calculated and estimated", "log10_prefactor_per_second_at_250_C": 13.6}, "log10_rate_of_the_fastest_reaction_per_site_per_second": {"r²SCAN+rVV10": [5.3, 5.3, 5.2], "rev-vdW-DF2": [5.3, 5.3, 5.2], "optB88-vdW": [5.3, 5.3, 5.2], "spread": [0.0, 0.0, 0.0]}, "other_reactions": [{"equation": "EtI → C₂H₄* + I* + H*, in which further bonds part too (one of its paths)", "r²SCAN+rVV10": {"reaction_energy_eV": -4.61}, "notes_on_the_results": {"doubts": ["Bonds other than its own changed too, and the energies include that."]}}, {"equation": "EtI → C₂H₄* + I* + H*, in which further bonds part too (one of its paths)", "r²SCAN+rVV10": {"reaction_energy_eV": -4.61}, "notes_on_the_results": {"doubts": ["Bonds other than its own changed too, and the energies include that."]}}]}, "HfO₂": {"cell": "1.19 nm², 105 atoms before the gas, 1×1 k-points and 540 eV", "whole_molecule": {"held_by": "1 bond between its I and the face's Hf", "shortest_distances_Å": {"its I to the face's Hf": 3.53}, "bader_charge_of_the_bound_molecule_e": 0.03, "binding_energy_eV": {"r²SCAN+rVV10": -0.84, "rev-vdW-DF2": -0.71, "optB88-vdW": -0.89, "HSE06-D3(BJ)": -1.02, "ωB97M-V": -0.92, "spread": "0.31 eV (37%)"}, "vibrations": "calculated", "desorption": {"log10_prefactor_per_second_at_250_C": 16.2, "log10_rate_constant_per_second": {"r²SCAN+rVV10": [7.5, 9.2, 10.3], "rev-vdW-DF2": [9.1, 10.5, 11.4], "optB88-vdW": [6.9, 8.7, 9.9], "HSE06-D3(BJ)": [5.3, 7.4, 8.8], "ωB97M-V": [6.5, 8.4, 9.6], "spread": [3.8, 3.1, 2.6]}}}, "fastest_reaction_by_r²SCAN+rVV10_at_250_C": {"equation": "EtI → I* + C₂H₅*", "sort": "scission of its C–I bond", "lengths_at_its_top_Å": {"C–I, parting": 2.8, "C–O, forming": 2.12, "I–Hf, forming": 3.19}, "bader_charge_of_the_gas's_atoms_at_its_end_e": -0.13, "barrier_eV": {"r²SCAN+rVV10": 1.06, "rev-vdW-DF2": 1.1, "optB88-vdW": 1.11, "HSE06-D3(BJ)": 1.27, "ωB97M-V": 1.32, "spread": "0.26 eV (25%)"}, "top_eV": {"r²SCAN+rVV10": 0.23, "rev-vdW-DF2": 0.39, "optB88-vdW": 0.22, "HSE06-D3(BJ)": 0.24, "ωB97M-V": 0.4, "spread": "0.18 eV (78%)"}, "reaction_energy_eV": {"r²SCAN+rVV10": -1.41, "rev-vdW-DF2": -1.14, "optB88-vdW": -1.27, "HSE06-D3(BJ)": -1.61, "ωB97M-V": -1.46, "spread": "0.47 eV (33%)"}, "vibrations": "calculated and estimated", "log10_prefactor_per_second_at_250_C": 12.8}, "log10_rate_of_the_fastest_reaction_per_site_per_second": {"r²SCAN+rVV10": [-2.0, -1.4, -1.1], "rev-vdW-DF2": [-4.0, -3.0, -2.9], "optB88-vdW": [-1.9, -1.3, -1.4], "HSE06-D3(BJ)": [-2.5, -1.5, -1.0], "ωB97M-V": [-4.1, -3.0, -2.2], "spread": [2.2, 1.7, 1.9]}, "other_reactions": [{"equation": "O–H* + EtI → O–C₂H₅* + HI", "r²SCAN+rVV10": {"reaction_energy_with_the_by_product_in_the_gas_eV": 0.3}}]}}, "inhibitor_layers": {"W(110)": {"form": "a layer of C₂H₄ and I from EtI, held by C–W bonds (EtI → C₂H₄* + I* + ½ H₂)", "doubts": ["Some of these results are doubtful; see the notes after them."], "molecules_in_the_cell": 4, "molecules_per_nm2": 2.7, "height_Å": 2.7, "bonds_to_the_face_of_its_largest_fragment": {"C–W": {"for_each_molecule": 4.0, "mean_Å": 2.34}}, "share_of_the_face_hidden_from_above": 0.81, "widest_opening_from_above_Å": 1.7, "widest_opening_with_one_missing_Å": 4.5, "energy_of_adding_the_first_eV": {"r²SCAN+rVV10": -3.46, "rev-vdW-DF2": -3.06, "optB88-vdW": -2.9, "spread": "0.56 eV (16%)"}, "notes_on_the_results": {"doubts": ["A lone molecule's first product reacted further as DFT relaxed it, and the layer is of what it became. In a crowded layer that might not happen."]}}, "HfO₂": {"form": "a layer of C₂H₅ and I from EtI, held by C–O bonds (EtI → C₂H₅* + I*)", "molecules_in_the_cell": 2, "molecules_per_nm2": 1.7, "height_Å": 1.7, "bonds_to_the_face_of_its_largest_fragment": {"C–O": {"for_each_molecule": 1.0, "mean_Å": 1.45}}, "share_of_the_face_hidden_from_above": 0.51, "widest_opening_from_above_Å": 4.7, "widest_opening_with_one_missing_Å": 6.7, "face's_protons_left_in_the_cell": {"O–H": 8}, "energy_of_adding_the_first_eV": {"r²SCAN+rVV10": -1.44, "rev-vdW-DF2": -1.13, "optB88-vdW": -1.29, "HSE06-D3(BJ)": -1.66, "ωB97M-V": -1.55, "spread": "0.53 eV (37%)"}, "loss_by_heat": {"equation": "C₂H₅* → C₂H₄ + H*", "top_eV": {"r²SCAN+rVV10": 2.03, "rev-vdW-DF2": 1.92, "optB88-vdW": 1.9, "HSE06-D3(BJ)": 2.23, "ωB97M-V": 2.29, "spread": "0.39 eV (19%)"}, "reaction_energy_with_the_by_product_in_the_gas_eV": {"r²SCAN+rVV10": 1.58, "rev-vdW-DF2": 1.45, "optB88-vdW": 1.5, "HSE06-D3(BJ)": 1.66, "ωB97M-V": 1.51, "spread": "0.21 eV (13%)"}, "vibrations": "calculated", "log10_rate_per_molecule_per_second": {"r²SCAN+rVV10": [-10.1, -5.7, -2.7], "rev-vdW-DF2": [-8.7, -4.6, -1.7], "optB88-vdW": [-8.5, -4.4, -1.6], "HSE06-D3(BJ)": [-12.4, -7.6, -4.2], "ωB97M-V": [-13.2, -8.2, -4.7], "spread": [4.7, 3.8, 3.1]}}, "loss_by_H₂O": {"equation": "C₂H₅* + H₂O → C₂H₆O + H*", "top_eV": {"r²SCAN+rVV10": 1.03, "rev-vdW-DF2": 1.03, "optB88-vdW": 0.96, "HSE06-D3(BJ)": 1.31, "ωB97M-V": 1.28, "spread": "0.35 eV (34%)"}, "reaction_energy_with_the_by_product_in_the_gas_eV": {"r²SCAN+rVV10": 0.22, "rev-vdW-DF2": 0.18, "optB88-vdW": 0.27, "HSE06-D3(BJ)": 0.26, "ωB97M-V": 0.29, "spread": "0.11 eV (50%)"}, "vibrations": "calculated", "log10_rate_per_molecule_per_second": {"r²SCAN+rVV10": [-12.0, -9.4, -7.6], "rev-vdW-DF2": [-12.0, -9.4, -7.6], "optB88-vdW": [-11.1, -8.6, -6.9], "HSE06-D3(BJ)": [-15.3, -12.0, -9.8], "ωB97M-V": [-15.0, -11.8, -9.6], "spread": [4.2, 3.4, 2.9]}}}}, "precursor_on_a_full_layer": {"W(110)": {"cell": "1.48 nm², with 112 atoms in the slab and its layer, 2×2 k-points and a cutoff of 510 eV", "whole_molecule": {"held_by": "no bond or hydrogen bond, going by distances", "shortest_distances_Å": {"its Hf to an inhibitor's H": 3.2}, "height_of_its_Hf_above_the_undisturbed_layer's_highest_heavy_atom_Å": 3.4, "bader_charge_of_the_bound_molecule_e": -0.01, "binding_energy_eV": {"r²SCAN+rVV10": -0.82, "rev-vdW-DF2": -0.67, "optB88-vdW": -0.95, "spread": "0.28 eV (34%)"}, "vibrations": "estimated", "desorption": {"log10_prefactor_per_second_at_250_C": 19.1, "log10_rate_constant_per_second": {"r²SCAN+rVV10": [10.7, 12.3, "at once"], "rev-vdW-DF2": [12.4, "at once", "at once"], "optB88-vdW": [9.1, 11.0, 12.3], "spread": [3.3, null, null]}}}, "fastest_reaction_by_r²SCAN+rVV10_at_250_C": {"equation": "Hf(NMe₂)₄ → C₈H₂₃HfN₄* + H*, by C–H scission", "doubts": ["Some of these results are doubtful; see the notes after them."], "sort": "scission of one of its C–H bonds", "lengths_at_its_top_Å": {"C–H, parting": 1.7}, "barrier_eV": {"r²SCAN+rVV10": 1.32, "rev-vdW-DF2": 1.27, "optB88-vdW": 1.18, "spread": "0.14 eV (11%)"}, "top_eV": {"r²SCAN+rVV10": 0.5, "rev-vdW-DF2": 0.6, "optB88-vdW": 0.23, "spread": "0.37 eV (74%)"}, "reaction_energy_eV": {"r²SCAN+rVV10": -0.16, "rev-vdW-DF2": 0.06, "optB88-vdW": -0.2, "spread": "0.26 eV (162%)"}, "vibrations": "estimated", "log10_prefactor_per_second_at_250_C": 11.5, "notes_on_the_results": {"doubts": ["By r²SCAN+rVV10 at 250 °C its H could return within a second, so its rate holds only if that H is carried off.", "The search moved inhibitors by up to 2.1 Å across the face, and the energies include that. No barrier to those moves was calculated, so the layer may block more than this shows."]}}, "log10_rate_of_the_fastest_reaction_per_site_per_second": {"r²SCAN+rVV10": [-8.7, -7.8, -7.1], "rev-vdW-DF2": [-9.9, -8.8, -7.9], "optB88-vdW": [-5.5, -5.2, -5.0], "spread": [4.4, 3.6, 2.9]}, "other_reactions": [{"equation": "[I]* + Hf(NMe₂)₄ → NMe₂* + [I]Hf(NMe₂)₃, where the inhibitor's group is in square brackets", "doubts": ["Some of these results are doubtful; see the notes after them."], "notes_on_the_results": {"doubts": ["Its saddle wasn't followed down to the reactants and the products.", "The surface without what leaves was built afresh from the undisturbed layer, which gave a lower form than the search's own. No path to that form was searched."]}}]}, "HfO₂": {"note": "These take the layer as given, though r²SCAN+rVV10 doesn't show it to stay at 150 °C.", "cell": "1.19 nm², with 121 atoms in the slab and its layer, 1×1 k-points and a cutoff of 540 eV", "doubts": ["Some of these results are doubtful; see the notes after them."], "not_searched": ["The clean face's reaction Hf(NMe₂)₄ → Hf(NMe₂)₃* + NMe₂* wasn't searched here."], "whole_molecule": {"held_by": "bonding of its N to the face's Hf, bonding of its Hf to the face's O and bonding of its Hf to an inhibitor's I", "shortest_distances_Å": {"its Hf to an inhibitor's I": 3.16, "its Hf to the face's O": 2.32, "its N to the face's Hf": 2.27}, "height_of_its_Hf_above_the_undisturbed_layer's_highest_heavy_atom_Å": 0.8, "bader_charge_of_the_bound_molecule_e": 0.03, "binding_energy_eV": {"r²SCAN+rVV10": -0.97, "rev-vdW-DF2": -0.64, "optB88-vdW": -1.02, "HSE06-D3(BJ)": -0.97, "ωB97M-V": -1.18, "spread": "0.54 eV (56%)"}, "vibrations": "estimated", "desorption": {"log10_rate_constant_per_second": {"r²SCAN+rVV10": ["at once", "at once", "at once"], "rev-vdW-DF2": ["at once", "at once", "at once"], "optB88-vdW": ["at once", "at once", "at once"], "HSE06-D3(BJ)": ["at once", "at once", "at once"], "ωB97M-V": [11.6, "at once", "at once"]}}}, "fastest_reaction_by_r²SCAN+rVV10_at_250_C": {"equation": "O–H* + Hf(NMe₂)₄ → O–Hf(NMe₂)₃* + HNMe₂", "doubts": ["Some of these results are doubtful; see the notes after them."], "sort": "exchange of its NMe₂ with the face's O–H", "lengths_at_its_top_Å": {"O–H, parting": 1.11, "H–N, forming": 1.5, "Hf–O, forming": 2.28}, "barrier_eV": "Its top lies below the bound state that is given.", "top_eV": {"r²SCAN+rVV10": -1.67, "rev-vdW-DF2": -1.41, "optB88-vdW": -1.78, "HSE06-D3(BJ)": -1.69, "ωB97M-V": -1.83, "spread": "0.42 eV (25%)"}, "desorption_barrier_of_the_by_product_eV": {"r²SCAN+rVV10": 1.14, "rev-vdW-DF2": 0.93, "optB88-vdW": 1.1, "HSE06-D3(BJ)": 1.01, "ωB97M-V": 1.22, "spread": "0.29 eV (25%)"}, "vibrations": "estimated", "notes_on_the_results": {"doubts": ["Other bonds changed too, or an inhibitor was pushed up, and the energies include that."]}}, "log10_rate_of_the_fastest_reaction_per_site_per_second": {"r²SCAN+rVV10": [4.1, 4.1, 4.0], "rev-vdW-DF2": [4.1, 4.1, 3.6], "optB88-vdW": [4.1, 4.1, 4.0], "HSE06-D3(BJ)": [4.1, 4.1, 4.0], "ωB97M-V": [4.1, 4.1, 4.0], "spread": [0.0, 0.0, 0.4]}, "other_reactions": [{"doubts": ["Some of these results are doubtful; see the notes after them."], "notes_on_the_results": {"doubts": ["Its top is a constrained structure, and no saddle.", "Its top is a structure with its bonds held at the far end of the learned potential's path, which was still rising there.", "A bond is held shorter in its top than in its product, which may raise that top.", "Other bonds changed too, or an inhibitor was pushed up, and the energies include that."]}}], "notes_on_the_results": {"doubts": ["The bound precursor comes within 2.9 Å of its periodic image, so its energy includes that contact.", "Other bonds changed too, or an inhibitor was pushed up, and the energies include that."]}}}, "precursor_on_a_layer_with_one_molecule_missing": {"W(110)": {"cell": "1.48 nm², with 105 atoms in the slab and its layer, 2×2 k-points and a cutoff of 510 eV", "whole_molecule": {"held_by": "no bond or hydrogen bond, going by distances", "shortest_distances_Å": {"its H to the face's W": 2.49}, "height_of_its_Hf_above_the_undisturbed_layer's_highest_heavy_atom_Å": 2.9, "bader_charge_of_the_bound_molecule_e": -0.03, "binding_energy_eV": {"r²SCAN+rVV10": -1.06, "rev-vdW-DF2": -0.85, "optB88-vdW": -1.11, "spread": "0.26 eV (25%)"}, "vibrations": "estimated", "desorption": {"log10_prefactor_per_second_at_250_C": 19.1, "log10_rate_constant_per_second": {"r²SCAN+rVV10": [7.8, 10.0, 11.4], "rev-vdW-DF2": [10.3, 12.0, 13.1], "optB88-vdW": [7.1, 9.4, 11.0], "spread": [3.2, 2.6, 2.1]}}}, "fastest_reaction_by_r²SCAN+rVV10_at_250_C": {"equation": "Hf(NMe₂)₄ → C₈H₂₃HfN₄* + H*, by C–H scission", "doubts": ["Some of these results are doubtful; see the notes after them."], "sort": "scission of one of its C–H bonds", "lengths_at_its_top_Å": {"C–H, parting": 1.41}, "barrier_eV": {"r²SCAN+rVV10": 0.75, "rev-vdW-DF2": 0.86, "optB88-vdW": 1.03, "spread": "0.28 eV (37%)"}, "reaction_energy_eV": {"r²SCAN+rVV10": -1.81, "rev-vdW-DF2": -1.37, "optB88-vdW": -1.45, "spread": "0.44 eV (24%)"}, "vibrations": "estimated", "log10_prefactor_per_second_at_250_C": 9.2, "notes_on_the_results": {"doubts": ["The search met a form of the layer that lies 0.28 eV below the one that it was given, and its energies count from that.", "The search moved inhibitors by up to 3.3 Å across the face, and the energies include that. No barrier to those moves was calculated, so the layer may block more than this shows."]}}, "notes_on_the_results": {"doubts": ["The search met a form of the layer that lies 0.28 eV below the one that it was given, and its energies count from that."]}}, "HfO₂": {"note": "These take the layer as given, though r²SCAN+rVV10 doesn't show it to stay at 150 °C.", "cell": "1.19 nm², with 113 atoms in the slab and its layer, 1×1 k-points and a cutoff of 540 eV", "doubts": ["Some of these results are doubtful; see the notes after them."], "not_searched": ["The clean face's reaction Hf(NMe₂)₄ → Hf(NMe₂)₃* + NMe₂* wasn't searched here."], "whole_molecule": {"held_by": "bonding of its Hf to the face's O, bonding of its N to the face's Hf and hydrogen bonding of its N to the face's H", "shortest_distances_Å": {"its N to the face's H": 1.72, "its N to the face's Hf": 2.38, "its Hf to the face's O": 2.29}, "height_of_its_Hf_above_the_undisturbed_layer's_highest_heavy_atom_Å": -0.8, "bader_charge_of_the_bound_molecule_e": 0.1, "binding_energy_eV": {"r²SCAN+rVV10": -1.57, "rev-vdW-DF2": -1.14, "optB88-vdW": -1.62, "HSE06-D3(BJ)": -1.73, "ωB97M-V": -1.74, "spread": "0.60 eV (38%)"}, "vibrations": "estimated", "desorption": {"log10_prefactor_per_second_at_250_C": 24.0, "log10_rate_constant_per_second": {"r²SCAN+rVV10": [6.7, 10.0, 12.2], "rev-vdW-DF2": [11.7, "at once", "at once"], "optB88-vdW": [6.0, 9.5, 11.8], "HSE06-D3(BJ)": [4.8, 8.5, 10.9], "ωB97M-V": [4.6, 8.4, 10.9], "spread": [7.1, null, null]}}}, "fastest_reaction_by_r²SCAN+rVV10_at_250_C": {"equation": "O–H* + Hf(NMe₂)₄ → O–Hf(NMe₂)₃* + HNMe₂", "doubts": ["Some of these results are doubtful; see the notes after them."], "sort": "exchange of its NMe₂ with the face's O–H", "lengths_at_its_top_Å": {"O–H, parting": 1.05, "H–N, forming": 1.59, "Hf–O, forming": 2.36}, "barrier_eV": {"r²SCAN+rVV10": 0.47, "rev-vdW-DF2": 0.43, "optB88-vdW": 0.44, "HSE06-D3(BJ)": 0.48, "ωB97M-V": 0.48, "spread": "0.05 eV (11%)"}, "desorption_barrier_of_the_by_product_eV": {"r²SCAN+rVV10": 0.88, "rev-vdW-DF2": 0.61, "optB88-vdW": 0.77, "HSE06-D3(BJ)": 0.79, "ωB97M-V": 1.07, "spread": "0.46 eV (52%)"}, "vibrations": "calculated and estimated", "log10_prefactor_per_second_at_250_C": 14.3, "notes_on_the_results": {"doubts": ["Other bonds changed too, or an inhibitor was pushed up, and the energies include that."]}}, "other_reactions": [{"equation": "Hf(NMe₂)₄ → HfC₈H₂₄N₄(H)*, with what it took from the face in brackets", "doubts": ["Some of these results are doubtful; see the notes after them."], "r²SCAN+rVV10": {"reaction_energy_eV": -2.35}, "notes_on_the_results": {"doubts": ["No barrier was found.", "At 250 °C its product mostly falls back.", "That nothing hinders its way from the gas is the learned potential's finding alone."]}}, {"doubts": ["Some of these results are doubtful; see the notes after them."], "notes_on_the_results": {"doubts": ["Its top is a constrained structure, and no saddle.", "Its top is a structure with its reacting bonds held near the proposed lengths, since DFT's own scan from there met no smooth crest (a tenth of such scans rose by over 0.2 eV and then fell).", "A bond is held shorter in its top than in its product, which may raise that top.", "Other bonds changed too, or an inhibitor was pushed up, and the energies include that."]}}], "notes_on_the_results": {"doubts": ["Other bonds changed too, or an inhibitor was pushed up, and the energies include that."]}}}, "comparison": {"about": "These are calculated steps on ideal slabs, and no forecast of whether or where a film grows, even where the methods agree. A rule that we built on such steps called 22 of 50 published cases of selective deposition rightly (44%), where always saying “no selectivity” gets 25. What follows comes from the same states as the rates above. The precursor's uptake is how often an empty site gains it for at least a second. Where the bound molecule stays that long, every collision is assumed to count, less any that a calculated saddle before that state turns back. Otherwise it's the collisions times the chance of its likeliest reaction that leaves its central atom there. It has a range where a product can fall back or carry that atom off, or where the whole molecule, if it ignored its neighbours, would fill most sites but leaves within a second, as the further step that uses that state up takes a second or no time. Where r²SCAN+rVV10 has a by-product leave within that second, its calculated exit is the further step, and gives no range. By our own criterion the inhibitor stays where a lone molecule takes the layer's form within 100 s at 100 Pa, and then can't return to the gas within a second. A form that loses an H to a metal, or an acidic one to a bare metallic nitride's N or a metal's adsorbed O (whose hop to the metal is assumed), stays instead unless it's over 0.2 eV uphill in free energy, with that H adsorbed or gone as H₂ at 0.1 Pa, and always where we lack the H's energy. The layer is then taken to be complete, unless heat removes one of its molecules, or takes one over the top of a scission on a metal (other than a β hydrogen's), within a second, which may only thin it, and the precursor then has no rate. Nor has it where a form that wouldn't last crosses such a top, or loses one of two fragments other than H, sooner than it returns to the gas. Otherwise, where no form stays the surface is taken to be clean, though a few molecules may still break there, and where only another form does, whose layer wasn't calculated, the precursor has no rate. A layer is full by our own cut-off on what a further molecule gains, and a missing molecule's site is as it was before the inhibitor came. Further bonds, cross-links and reactions of a molecule's leftover ligands are left out, and only a few sorts of loss were searched. A form that has given off a by-product is assumed not to return, though on a hydroxylated oxide it might, by taking a neighbouring OH's proton.", "the_inhibitor's_fate": {"W(110)": {"note": "These leave out its decomposition, which has no calculated rate.", "r²SCAN+rVV10": ["stays as fragments unless it decomposes", "stays as fragments unless it decomposes", "stays as fragments unless it decomposes"], "rev-vdW-DF2": ["stays as fragments unless it decomposes", "stays as fragments unless it decomposes", "stays as fragments unless it decomposes"], "optB88-vdW": ["stays as fragments unless it decomposes", "stays as fragments unless it decomposes", "stays as fragments unless it decomposes"]}, "HfO₂": {"r²SCAN+rVV10": ["reacts too slowly to stay", "stays", "stays but may not fill its layer"], "rev-vdW-DF2": ["reacts too slowly to stay", "reacts too slowly to stay", "doesn't stay"], "optB88-vdW": ["stays", "stays", "stays in another form"], "HSE06-D3(BJ)": ["reacts too slowly to stay", "stays", "stays"], "ωB97M-V": ["reacts too slowly to stay", "reacts too slowly to stay", "reacts too slowly to stay"]}}, "log10_of_the_precursor's_uptake_on_W(110)_over_that_on_HfO₂": {"without the inhibitor": {"r²SCAN+rVV10": [0.0, 0.0, 0.0], "rev-vdW-DF2": [0.0, 0.0, 0.2], "optB88-vdW": [0.0, 0.0, 0.0], "spread": [0.0, 0.0, 0.2]}}, "at_250_C": {"the inhibitor": "By r²SCAN+rVV10, on W(110) the inhibitor stays as fragments unless it decomposes, and on HfO₂ it stays. On W(110) the layer is of what a lone molecule went on to become (EtI → C₂H₄* + I* + ½ H₂) after scission of its C–I bond, which might not happen in a crowd. On W(110) no rate is given for the layer's loss by heat or H₂O. By rev-vdW-DF2 and ωB97M-V, on HfO₂ it reacts too slowly to stay. The film's own surface is like HfO₂, so in this model further doses of the inhibitor would fare on the film as they do there.", "without the inhibitor": "By r²SCAN+rVV10, on W(110) the precursor binds by 4.0 eV and stays, and is assumed to be taken up at every collision, which is an upper limit, as any barrier on its way in is left out. On HfO₂ the precursor is taken up by reacting (O–H* + Hf(NMe₂)₄ → O–Hf(NMe₂)₃* + HNMe₂), at about 10^4 s⁻¹. Its calculated uptake is within tenfold on the two by all 3 methods. It's over 1 s⁻¹ on both by all 3 methods."}}}